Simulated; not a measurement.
{"formula": "Bi4GeS7", "space_group": "Cm", "property": "second-order optical susceptibility", "method": {"name": "r²SCAN perturbation theory to third order, for the electrons at low frequency with the ions held, on the structure from r²SCAN+rVV10", "program": "The DFT code, with our own scripts for the figures over directions", "known_error": "In our tests on CdTe, ZnGeP₂, GaAs and ZnO, whose gaps in r²SCAN are under 1.5 eV, the largest entries were 1.2, 1.2, 1.35 and 3.2 times those measured with infrared light (ZnO's by Zu et al., arXiv:2304.14532), and a smaller entry was far rougher."}, "notes": ["The response has local fields but no excitons, and keeps r²SCAN's own gap, which is about 1.0 eV on its k-mesh, though a mesh can miss the band edges.", "d is half of χ⁽²⁾, in Voigt's notation with x along a, y along b and z normal to both. Symmetry, and Kleinman's at low frequency, gives the entries that aren't listed, and all change sign in the inverted crystal.", "A powder's d is Kurtz and Perry's root mean square over orientations, which ignores phase matching. The largest d is a size, without its sign.", "If spin–orbit coupling, which this response leaves out, makes the real gap narrower than r²SCAN's is without it, the electrons' response is probably larger, and if it closes or inverts the gap these values don't hold.", "Where a cation has a lone pair, as Pb, Bi and Sn can, r²SCAN can greatly overstate the polar distortion, as it did in PbTiO₃ and Sn₂P₂S₆.", "The tests that give the known error had no compound of Bi.", "The remaining notes are on the crystal's structure and ground state.", "The ground state's two gaps alone don't show whether spin–orbit coupling has inverted the bands.", "Without spin–orbit coupling, the gap in r²SCAN+rVV10 of a compound of Pb, Bi or Po can be far wider than the real one, as it is in PbTe and Bi₂Te₃.", "With spin–orbit coupling a gap in r²SCAN+rVV10 is usually too narrow, unless the bands are inverted, so it needn't be nearer the real one than the gap without."], "caution": "Some of these results are doubtful; see the notes after them.", "values": {"powder_d_pm_per_V": 49.9, "largest_d_with_pump_and_harmonic_polarised_alike_pm_per_V": 88.2, "light_polarised_for_that_d": "at θ = 34° from z and φ = 180° from x", "d_pm_per_V": {"d13": -49.0, "d32": 33.5, "d33": 31.4, "d12": -26.1, "d31": 18.1, "d11": 2.37}, "refractive_indices_for_light_polarised": {"at θ = 13° from z and φ = 0° from x": 3.351, "at θ = 77° from z and φ = 180° from x": 3.835, "along b": 4.062}, "miller_ratio_pm_per_V": 0.022}, "structure": {"cell": {"a": 12.954, "b": 3.948, "c": 11.982, "beta": 105.05}, "sites": [["Bi", "2a", 0, 0, 0], ["Bi", "2a", 0.1419, 0, 0.426], ["Bi", "2a", 0.3061, 0, 0.1527], ["Bi", "2a", 0.6611, 0, 0.7484], ["Ge", "2a", 0.8962, 0, 0.5712], ["S", "2a", 0.0243, 0, 0.7722], ["S", "2a", 0.2789, 0, 0.6389], ["S", "2a", 0.3456, 0, 0.9436], ["S", "2a", 0.5272, 0, 0.5316], ["S", "2a", 0.662, 0, 0.0276], ["S", "2a", 0.7525, 0, 0.3532], ["S", "2a", 0.9615, 0, 0.2131]], "relaxed_in": "r²SCAN+rVV10", "starting_structure": "a calculated one from the Alexandria database"}, "ground_state": {"method": "r²SCAN+rVV10", "program": "dft", "energy_above_hull_meV_per_atom": 49, "magnetic_order": "none"}, "notes_on_the_results": {"notes": ["Miller's ratio is the powder's d over the cube of the mean linear susceptibility. The run bounds its own numerical error at 0.13 pm/V in an entry of d.", "A vibration at Γ is imaginary, at 48i cm⁻¹, so in r²SCAN+rVV10 the crystal would distort, unless zero-point motion or heat holds it. The values are for the structure as it stands.", "The remaining notes are on the crystal's structure and ground state.", "The crystal's relaxation moved far from the starting structure.", "The crystal's strongest bonds, judged by their lengths, formed layers before its relaxation, and now form a three-dimensional network."]}, "run_times": {"this_property": ["r²SCAN DFPT Raman tensors and χ⁽²⁾ with their ground state (12 atoms, 72 k-points, 576-point k-mesh for the density and further k-points of its own for the field's response): 12 min on 16 vCPUs (AMD EPYC)."]}}